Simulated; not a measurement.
{"formula": "CsK2AlF6", "space_group": "P2_1/c", "property": "orbital make-up of the electronic states", "method": {"name": "r²SCAN, with Löwdin's projections of the states", "program": "our DFT code", "known_error": "In our tests on 61 crystals, our DFT code and VASP agreed within 0.05 eV on a centre and 1 point on a share nine times in ten, but another choice of orbitals often changes a share by 10 to 60% of itself, and typically moves a centre by 0.1 eV, or by 0.3 for an early metal's d and 0.7 for a metal's p."}, "notes": ["Our DFT code projects the states on free atoms' orbitals, made orthogonal by Löwdin's method, and our own script averages over energy, so counts and shares are approximate.", "A shell's centre is the mean energy of the middle 80% of its filled states, over all its element's atoms, and its marks are the means around their 10% and 90% points. Its count includes its share of the bonds, so a formally empty shell has one too.", "What a shell has below the lowest energy that is counted, as in the 2s bands of N, O and F, is left out, so its count can be short.", "Energies are from the valence-band top, and states are counted down to −12 eV, or −17 for Cs 5p and K 3p. A shell may have gaps between its marks, so its centre is a mean and needn't be a level. Weight in a distant band can pull a mark far out, and the centre too.", "The shares of the highest filled and the lowest empty state are means over any states that are degenerate with them. Those within 0.3 eV can differ, since a flatter band nearby can outweigh that state.", "The empty d shell of Cs isn't projected on, so the other atoms' shares take in part of that weight.", "These states are calculated without spin–orbit coupling, which would split Cs 5p.", "The remaining notes are on the crystal's structure and ground state.", "The gap of a halide in r²SCAN is typically 25 to 35% too narrow, by our tests."], "caution": "Some of these results are doubtful; see the notes after them.", "values": {"filled_shells": {"Cs 5p": {"electrons_per_atom": 5.9, "centre_eV": -5.04, "lower_mark_eV": -5.2, "upper_mark_eV": -3.8}, "K 3p": {"electrons_per_atom": 6.0, "centre_eV": -9.75, "lower_mark_eV": -9.9, "upper_mark_eV": -9.7}, "Al 3p": {"electrons_per_atom": 0.5, "centre_eV": -2.47, "lower_mark_eV": -3.2, "upper_mark_eV": -1.9}, "F 2p": {"electrons_per_atom": 5.8, "centre_eV": -1.18, "lower_mark_eV": -2.8, "upper_mark_eV": -0.1}}, "shares_within_0.3_eV_of_the_valence_band_top_percent": {"F 2p": 99, "the rest": 1}, "shares_within_0.3_eV_of_the_conduction_band_bottom_percent": {"F 2p": 1, "the rest": 99}, "shares_of_the_highest_filled_state_percent": {"F 2p": 98, "the rest": 2}, "shares_of_the_lowest_empty_state_percent": {"the rest": 100}}, "structure": {"cell": {"a": 6.111, "b": 6.649, "c": 10.4, "beta": 125}, "sites": [["Cs", "2a", 0, 0, 0], ["K", "4e", 0.2227, 0.0187, 0.729], ["Al", "2d", 0.5, 0, 0.5], ["F", "4e", 0.2398, 0.1478, 0.488], ["F", "4e", 0.2479, 0.6886, 0.8721], ["F", "4e", 0.4449, 0.1305, 0.3295]], "relaxed_in": "r²SCAN", "starting_structure": "a calculated one from the Alexandria database"}, "ground_state": {"method": "r²SCAN", "program": "our DFT code", "energy_above_hull_meV_per_atom": 50, "magnetic_order": "none"}, "notes_on_the_results": {"notes": ["The highest energy at which Cs 5p holds most of the states is −4.90 eV, and the next band begins 1.00 eV above that. The highest energy at which K 3p holds most of the states is −9.65 eV, and the next band begins 4.35 eV above that.", "The rest of the states lies in shells that aren't named, such as most elements' outer s, or in no orbital, as between the atoms. At the conduction-band bottom it is so large that the named shells are a poor description. Most metals' empty p shells aren't projected on, so their neighbours' counts and shares take in part of that weight."]}, "run_times": {"this_property": ["Our DFT code, r²SCAN single point with density of states (20 atoms, 48 k-points, 567-point k-mesh for the density of states): 17 s on 16 vCPUs (AMD EPYC)."]}}